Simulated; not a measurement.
{"formula": "FeU2S5", "space_group": "C2/c", "property": "refractive index and optical absorption", "method": {"name": "r²SCAN by independent particles, moved to HSE06's gap, without excitons, local fields, phonons or spin–orbit coupling", "program": "dft", "known_error": "We have no test on magnets, and in our tests on 54 other crystals with direct gaps over 1.2 eV, it missed the refractive index measured below the gap by 3% on average."}, "notes": ["Spin–orbit coupling, which is left out, splits a partly filled f shell, and may change the gap and this spectrum markedly.", "HSE06 can open a false gap in a magnetic chalcogenide, pnictide or intermetallic compound of V, Cr, Fe, Co or Ni that is really a metal, or make a real gap far too wide: in one of our tests three times the measured one.", "The onsets share the error of HSE06's gap. We have no test on such magnets, and in our tests on four magnetic dioxides of actinides HSE06 missed the measured gap by 0.3 eV on average.", "Coordinates of k are in the reciprocal axes of the conventional cell.", "The remaining notes are on the crystal's structure and ground state.", "A partly filled 5f shell has several states in r²SCAN, and a calculation can end in one that is up to 0.1 eV per atom above the lowest, with another gap and another ranking of the magnetic orders.", "The ground state's moments on uranium are the spins alone, without the orbital moments that spin–orbit coupling brings. The real moments on uranium, and their order, may be quite different, or they may vanish.", "r²SCAN puts the filled 5f levels of uranium too high and the empty ones too low, so the real gap may be much wider than r²SCAN's.", "With spin–orbit coupling a gap in r²SCAN is usually too narrow, so it needn't be nearer the real one than the gap without.", "r²SCAN can choose the wrong magnetic order, or give one to a crystal that really has none."], "structure": {"cell": {"a": 14.809, "b": 6.376, "c": 6.993, "beta": 97.69}, "sites": [["Fe", "4c", 0.25, 0.25, 0], ["U", "8f", 0.1062, 0.2202, 0.583], ["S", "4e", 0, 0.075, 0.25], ["S", "8f", 0.0918, 0.3796, 0.9307], ["S", "8f", 0.2193, 0.0758, 0.3112]], "relaxed_in": "r²SCAN", "starting_structure": "a calculated one from the Materials Project"}, "values": {"refractive_index_at_long_wavelengths": 3.16, "electronic_permittivity": 9.96, "refractive_index_at_589_nm": 4.0, "refractive_index_at_589_nm_by_polarisation": {"at 39° from a": 3.69, "along b": 3.7, "at 47° from c": 4.55}, "birefringence_at_long_wavelengths": 0.374, "birefringence_at_589_nm": 0.868, "abbe_number": null, "onset_of_direct_absorption_at_1_per_μm_eV": 1.85, "onset_above_band_gap_eV": 0.02, "onset_of_direct_absorption_at_10_per_μm_eV": 1.92, "direct_absorption_at_589_nm_per_μm": 17, "efficiency_of_an_ideal_solar_cell_0.5_μm_thick_by_direct_absorption_percent": 25.5}, "ground_state": {"method": "r²SCAN", "program": "dft", "energy_above_hull_meV_per_atom": 0, "magnetic_order": "antiferromagnetic"}, "notes_on_the_results": {"notes": ["Every transition is moved up by 1.18 eV, which makes the least direct gap 1.85 eV, as in HSE06. The band gap in HSE06 is 1.83 eV, and without phonons nothing is absorbed between the two.", "The transition across r²SCAN's least direct gap, at a point near k = (0.33, 0.2, −0.5), is weak: its Kane energy 2|p|²/m is 0.03 eV, as a mean over polarisations. No transition at that point up to 3.0 eV higher has a mean Kane energy of 1 eV. But absorption is strong just above that gap, so the transition across the least direct gap doesn't describe the edge.", "The polarisations' onsets lie close together: their spread, from where one reaches 1 per μm to where all do, is 0.06 eV.", "Up to 9 eV, the mean ε₂, smoothed, has peaks of 7.9 at 2.2 eV, 8.8 at 3.4 eV and 8.0 at 4.3 eV.", "Light of 589 nm lies above the direct gap, so the index there is the real part of a complex one, which we haven't tested and which can change fast with the wavelength. The mean index doesn't rise from 656 nm to 486, where it is 4.29 and 3.24, so it has no Abbe number.", "Sunlight (AM1.5G) offers 18.9 mA/cm² above the band gap of 1.83 eV, of which a film 500 nm thick on a mirror, with no reflection at its front, absorbs 18.2. With only the radiative loss of a perfect absorber with that gap, a film's efficiency would be 25.5%. That is as uncertain as the absorption near the edge.", "The shift exceeds the gap that it corrects, so the strength of the absorption near the edge is uncertain. Where that absorption is strong, the index is uncertain too, even at long wavelengths. In a magnet one shift for all transitions is crude, and those within an ion's own shell, which colour many such crystals, are missing. With uranium, spin–orbit coupling could lower the edge by anything from almost nothing to about 1.2 eV, depending on which states form it. If p, d or f levels of uranium form a band edge, spin–orbit coupling mixes them, which can brighten a weak or forbidden transition, though not one that parity forbids. r²SCAN misplaces the f levels of uranium, so the transitions from or to them are unreliable."]}, "run_times": {"this_property": ["HSE06 single point with band energies, 2 runs (16 atoms, 30 k-points, spin-polarised): 19 min (bands at 10 k-points) and 20 min (bands at 13 k-points) on 16 vCPUs (AMD EPYC).", "PBEsol+U single point, 2 runs (16 atoms, 9 k-points, spin-polarised): 19 to 54 s each on 4 vCPUs (AMD EPYC).", "PBEsol+U search for the lowest filling of the orbitals (16 atoms, 9 k-points, spin-polarised, light settings): 98 s on 4 vCPUs (AMD EPYC).", "r²SCAN single point with independent-particle optics, 2 runs (16 atoms, 120 k-points, spin-polarised): 2.4 min (1 k-point for the optics, 81 empty bands) and 58 min (121 empty bands) on 16 vCPUs (AMD EPYC).", "Together these used 27 vCPU-hours."]}}